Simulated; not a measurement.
{"property": "capture of carriers at a defect's level", "host": "Hf₀.₅Zr₀.₅O₂ in hafnia's polar orthorhombic form, with Hf and Zr in alternate (001) planes", "formula": "HfZrO4", "space_group": "Pc", "defect": "C on a site of O next to Ta on a site of Hf", "symbol": "C_O–Ta_Hf", "level": "(+3/+2)", "lies_on": "site 2 of O's 4 kinds (2 Hf and 1 Zr at a mean 2.11 Å in the crystal)", "method": "Every value is calculated by DFT, and not measured, in our plane-wave PAW DFT code. Each is under its method's name: the screened hybrid HSE06; DD-r²SCAN, which is r²SCAN with a share of 1/ε∞ = 0.205 of unscreened exact exchange; the middle-range hybrid HISS; or plain r²SCAN, whose gap is too narrow. The cell has 144 sites, on r²SCAN's lattice, with one mean-value k-point and smooth cutoffs centred on 510 eV (HSE06 and HISS) and 540 eV (DD-r²SCAN and r²SCAN). Each charge's start came from a search of many sites, shapes and spins in r²SCAN and HSE06, on an earlier build. HSE06 relaxed those starts. To find two states that a downhill path joins, one charge's structure is then given the other charge and relaxed. Each method relaxed both states at those spins, and followed each along the line through the minima, with closed shells kept unpolarised. Lower electronic states were searched for at both minima's structures, and not at the other points. The points take a looser SCF tolerance than the default, which moved a test's energy by under 0.2 meV. Where the carrier leaves its orbital on the defect, the difference of the two curves is extended as a straight line. Levels have Kumagai and Oba's correction (Phys. Rev. B 89, 195205), and count from that method's own band edges. The ions beyond the cell are added, as a second vibration that a point charge displaces, to the relaxation energies, Huang–Rhys factors, light, barriers and cross-sections. Cross-sections follow Alkauskas, Yan and Van de Walle (Phys. Rev. B 90, 075202), on each method's anharmonic curves. All take HSE06's electron–phonon coupling with the bands within 26 meV of the edge, uncorrected for the cell's charge, and a point charge's Sommerfeld factor at HSE06's harmonic mean mass. That analysis is by our own code. There is no spin–orbit coupling, dispersion term, vibrational entropy or narrowing of the gap by vibrations.", "lab_check": {"result": "This kind missed most of the marks that were set before it was compared with measurements. Only its levels passed. The figures are HSE06's, mostly for Si, Ge and GaN, and no gate oxide or silicon nitride was checked.", "levels": "Passed in HSE06 and DD-r²SCAN, and missed in the other two. 55 of 57 were found, and missed by 0.13 eV on average (10% of the gap), and by up to 0.67. DD-r²SCAN's missed by 0.13, HISS's by 0.18 and r²SCAN's by 0.28. Differences within a host missed by 0.14 eV, which is 90% of their mean size, though those over 0.2 eV had the right sign in 93% of pairs. The only three in oxides (Ga₂O₃ and ZnO) were all about 0.4 eV too shallow (34 to 71% of their depth). HSE06's gaps of GaN and AlN are 8% too narrow, and the other hybrids' 5 to 16% too wide. Oxides' gaps may be further off.", "relaxation_energies": "Missed. 20 were too large by 0.17 eV on average (53% of the measured mean), as an offset and not a factor, and the other hybrids' were larger still. In GaN about 0.07 eV of that comes from how the measured ones are defined. Changes within a host were good to 28%, and those over 0.1 eV had the right sign in 96% of pairs. Ten phonon energies were 37% too low, largely as they leave out the ions beyond the cell.", "light": "Missed. All 16 energies were too low, by 0.45 eV on average (17%; DD-r²SCAN's missed by 12% and HISS's by 11%) and by up to 1.3 in ZnO, though changes over 0.2 eV within a host all had the right sign. Ten widths in GaN were within 11% on average, but their order was unreliable.", "cross_sections": "Missed badly. 30 of 44 got a value. The 16 that release under three times their relaxation energy were off by a median factor of 10, and by up to 10⁵. The other 14 were off by a median factor of about 6,000, and by up to 10¹⁰ or more, nearly all too low, as were all 7 at attractive centres.", "barriers": "Missed. The cross-sections' own had a value for only 11, which missed by 0.02 eV on average, or as much as their size. Of the 16 classical barriers on the curves, 8 were under 0.1 eV, and the rest were 0.12 to 2.3 eV. So a high barrier or a small cross-section here doesn't show that the real capture is slow."}, "known_error": "A random sample, of 69 levels of 25 defects, was repeated in HSE06 in a cell about twice as large, at one k-point. In gaps over 2 eV the levels moved by 0.3% of the gap on average, the relaxation energies by 1.5% of their mean and the barriers by 5% of theirs. In narrower gaps those were 1.3%, 7% and 27%, the last mostly in a few cases. Cross-sections typically moved under twofold, but at worst by over 10⁵ (in Ge). By the later, fuller set of those repeats, about one in nine distances between the minima, and one in seven Huang–Rhys factors, moved by 10% or more. Searching 26 crossings in all coordinates changed their barriers by about 20% of their mean, and lowered 5 by over 0.1 eV. In a small cell, VASP's HSE06 repeated 172 sums of the two relaxation energies to 0.3% of their mean in the wider gaps, and to 0.5% in the narrower. In one more it ended in another electronic state, and was 55% higher. A barrier that rests on an extended curve is rough. Searching 61 defects again, with three times the random moves, found a lower state at 7 of their 183 stable charges (4%).", "definitions": "Q is the mass-weighted distance along the straight line from the higher charge's minimum (x = 0) to the lower's (x = 1). A charge's relaxation energy is its energy at the other's structure above its own minimum. Its phonon energy is from the cell's curvature along Q about that minimum, and its Huang–Rhys factor counts the phonons in its relaxation. A barrier on the curves is the least classical energy at which the two states meet, with the carrier at its band's edge. Tunnelling or a crossing off the line can make a real activation energy far lower, and a repulsive centre's field adds to it. Marcus's is (released − λ)²/4λ, for the mean relaxation energy λ, where the two are within twofold. A capture is inverted if it releases more than the final charge's relaxation energy. Light's energies are vertical ones, between the level and that band's edge. They're given where they lie in the gap and both charges keep the carrier on the defect, and don't show that it glows. A width is at half height, for a Gaussian. It takes one vibration along the line for all those in the cell, and so is narrower than they would give wherever soft and stiff ones both take part. A cross-section is for direct capture by many phonons alone, into one final structure, and is the coefficient over √(3kT/m), with the density-of-states mass. It leaves out capture through excited or hydrogen-like states, other vibrations, Auger capture and light, so a real one can be far larger. The carrier is taken to be in its band, though many oxides trap holes by themselves. A host's atom between the sites, with an empty site beside it, has sometimes just swung aside by about 1 Å, with its bonds whole. A small v is a vacancy.", "notes_with_values_in_HSE06_unless_they_name_another_method": ["In this host HSE06 traps a hole with no defect, about 0.35 eV from its band's edge. So a defect binds one only by as much as its level is deeper than that.", "Some of these results are doubtful; see the notes after them."], "band_gap_eV": {"HSE06": 5.62, "DD-r²SCAN": 6.33, "HISS": 6.49, "r²SCAN": 4.47}, "level_above_valence_band_eV": {"HSE06": 4.56, "DD-r²SCAN": 4.93, "HISS": 5.22, "r²SCAN": 2.23}, "distance_between_the_minima_u½Å": {"HSE06": 2.21, "DD-r²SCAN": 2.31, "HISS": 2.33, "r²SCAN": 4.96}, "longest_move_of_an_atom_Å": {"HSE06": 0.12, "DD-r²SCAN": 0.13, "HISS": 0.13, "r²SCAN": 0.79}, "part_of_each_relaxation_energy_from_ions_beyond_the_cell_eV": 0.29, "states": [{"charge": 3, "net_spin_μB": 0, "structure_in_HSE06": "One Ta lies 0.40 Å from a 7-fold site of Hf, with 6 O at 1.95 to 2.19 Å and 1 C at 2.03 Å. One C lies between the sites, with 2 O at 1.47 to 1.48 Å, 1 Ta at 2.03 Å and 1 Hf at 2.29 Å. A 3-fold site of O is empty, 2.40 Å from the Ta and 1.20 Å from the C. Those two atoms are 2.03 Å apart.", "relaxation_energy_eV": {"HSE06": 0.84, "DD-r²SCAN": 0.9, "HISS": 0.95, "r²SCAN": 1.9}, "phonon_energy_meV": {"HSE06": 31, "DD-r²SCAN": 32, "HISS": 32, "r²SCAN": 62}, "Huang_Rhys_factor": {"HSE06": 21.0, "DD-r²SCAN": 23.0, "HISS": 24.0, "r²SCAN": 29.0}}, {"charge": 2, "net_spin_μB": 1, "structure_in_HSE06": "One Ta lies 0.39 Å from a 7-fold site of Hf, with 6 O at 1.95 to 2.22 Å and 1 C at 2.01 Å. One C lies between the sites, with 2 O at 1.48 to 1.50 Å, 1 Ta at 2.01 Å and 1 Hf at 2.25 Å. A 3-fold site of O is empty, 2.39 Å from the Ta and 1.32 Å from the C. Those two atoms are 2.01 Å apart.", "relaxation_energy_eV": {"HSE06": 0.67, "DD-r²SCAN": 0.73, "HISS": 0.77, "r²SCAN": 2.04}, "phonon_energy_meV": {"HSE06": 27, "DD-r²SCAN": 28, "HISS": 29, "r²SCAN": 35}, "Huang_Rhys_factor": {"HSE06": 17.0, "DD-r²SCAN": 19.0, "HISS": 20.0, "r²SCAN": 54.0}}], "electron_capture": {"reaction": "C_O–Ta_Hf(+3) + e⁻ → C_O–Ta_Hf(+2)", "centre": "attractive", "energy_released_eV": {"HSE06": 1.05, "DD-r²SCAN": 1.4, "HISS": 1.28, "r²SCAN": 2.24}, "barrier_rests_on_an_extended_curve_in": "HSE06 and r²SCAN", "barrier_on_the_curves_eV": {"HSE06": 0.08, "r²SCAN": 0.03}, "Marcus's_barrier_eV": {"HSE06": 0.03, "DD-r²SCAN": 0.11, "HISS": 0.05, "r²SCAN": 0.01}, "emitted_light_eV": {"HSE06": 0.38, "DD-r²SCAN": 0.67, "HISS": 0.51, "r²SCAN": 0.2}, "its_width_at_0_K_eV": {"DD-r²SCAN": 0.42}, "absorbed_light_that_frees_the_carrier_eV": {"HSE06": 1.9, "DD-r²SCAN": 2.3, "HISS": 2.23, "r²SCAN": 4.14}, "doubts_on_the_cross_section": "With the coupling at C_O–Ta_Hf(+3) instead, HSE06 gives 2e-15 cm². A value over 2.4e-14 cm² passes what s-wave scattering allows at 300 K, so it only shows that the capture is very fast.", "direct_multiphonon_cross_section_at_300_K_cm²": {"HSE06": 1.4e-13, "DD-r²SCAN": 6.3e-15, "HISS": 4.2e-14}, "its_range_among_the_hybrids_in_decades": 1.3, "in_HSE06": {"coupling_eV_per_u½Å": 0.038, "coupling_taken_at": "C_O–Ta_Hf(+2)", "Sommerfeld_factor_at_300_K": 28.0, "coefficient_at_300_K_cm³_per_s": 1.3e-06, "cross_section_cm²": {"150 K": 2.2e-13, "450 K": 1.3e-13}, "its_activation_energy_near_300_K_eV": -0.01}}, "hole_capture": {"reaction": "C_O–Ta_Hf(+2) + h⁺ → C_O–Ta_Hf(+3)", "centre": "repulsive", "energy_released_eV": {"HSE06": 4.56, "DD-r²SCAN": 4.93, "HISS": 5.22, "r²SCAN": 2.23}, "barrier_on_the_curves_eV": {"HSE06": "over 2.5", "DD-r²SCAN": "over 2.5", "HISS": "over 2.5", "r²SCAN": 0.04}, "Marcus's_barrier_eV": {"HSE06": "over 2.5", "DD-r²SCAN": "over 2.5", "HISS": "over 2.5", "r²SCAN": 0.01}, "emitted_light_eV": {"HSE06": 3.72, "DD-r²SCAN": 4.03, "HISS": 4.27, "r²SCAN": 0.32}, "its_width_at_0_K_eV": {"HSE06": 0.49, "DD-r²SCAN": 0.5, "HISS": 0.51}, "absorbed_light_that_frees_the_carrier_eV": {"HSE06": 5.23, "DD-r²SCAN": 5.66, "HISS": 5.98, "r²SCAN": 4.26}, "doubts_on_the_cross_section": "In HSE06 the capture releases over three times its relaxation energy, where one vibration gives far too little, and other routes usually take over.", "direct_multiphonon_cross_section_at_300_K_cm²": {"HSE06": "under 1e-24", "DD-r²SCAN": "under 1e-24", "HISS": "under 1e-24"}, "in_HSE06": {"coupling_eV_per_u½Å": 0.013, "coupling_taken_at": "C_O–Ta_Hf(+3)", "Sommerfeld_factor_at_300_K": 0.00048}}, "agreement_between_methods": {"the_level_lies": {"in the gap's upper half": "HSE06, DD-r²SCAN and HISS", "in the gap's lower half": "r²SCAN"}, "the_lower_barrier_on_the_curves_is": {"the electron's": "HSE06, DD-r²SCAN and HISS", "neither, within 0.05 eV or both too high": "r²SCAN"}, "the_electron's_capture_is": {"inverted": "HSE06, DD-r²SCAN, HISS and r²SCAN"}, "the_hole's_capture_is": {"inverted": "HSE06, DD-r²SCAN, HISS and r²SCAN"}, "range_of_λ_among_the_hybrids_as_percent_of_its_mean": 12}, "atoms_in_HSE06": {"orbital_that_takes_the_carrier": "By Löwdin's projections at x = 0.5 and one k-point, which can make like atoms differ, it has 37% on Zr1 (mostly d), 13% on Hf1 (mostly d) and 12% on Ta1 (mostly d), and 3% on the half of the atoms that is furthest from the defect.", "bonds_and_near_distances_that_change_most_Å_from_+3_to_+2": ["Zr1–O14 2.112 → 2.213", "Hf2–O2 2.691 → 2.592", "O12–Zr1 2.077 → 2.145", "Hf1–O13 2.119 → 2.178", "Zr2–O1 2.202 → 2.149", "Hf3–O11 2.144 → 2.098"], "columns": "atom | place at x = 0, in Å from the defect's middle | move to x = 1, in Å | moments at x = 0 and 1, in μB | Bader charges likewise", "nearest_atoms": ["Ta1 | -0.94 1.06 0.20 | 0.02 -0.01 0.00 | 0.00 0.10 | 2.85 2.79", "C1 | 0.06 -0.70 0.31 | -0.08 -0.04 0.07 | 0.00 0.04 | 0.03 -0.04", "O1 | -0.34 -0.43 1.70 | -0.06 0.02 0.10 | 0.00 0.03 | -1.23 -1.21", "O2 | -1.25 -0.88 -0.36 | -0.07 -0.03 0.06 | 0.00 0.01 | -1.20 -1.22", "O3 | 0.20 1.97 -1.10 | 0.00 0.03 0.02 | 0.00 0.01 | -1.36 -1.36", "O4 | -2.23 1.70 1.53 | -0.01 0.00 -0.02 | 0.00 0.00 | -1.35 -1.35", "O5 | -2.45 1.64 -1.03 | 0.01 0.00 -0.02 | 0.00 0.00 | -1.36 -1.37", "O6 | 0.36 2.04 1.42 | 0.01 -0.01 0.01 | 0.00 0.00 | -1.37 -1.37", "Hf1 | 1.81 -2.18 0.27 | -0.04 0.08 -0.04 | 0.00 0.14 | 2.71 2.64", "Zr1 | 1.51 0.74 -2.48 | -0.03 -0.08 0.04 | 0.00 0.37 | 2.72 2.44", "O7 | 3.33 -0.97 -0.55 | 0.08 -0.01 0.00 | 0.00 0.02 | -1.39 -1.40", "O8 | 0.23 -3.03 -1.07 | -0.03 -0.03 0.01 | 0.00 0.01 | -1.38 -1.39", "O9 | 0.39 -3.11 1.53 | 0.00 -0.01 0.00 | 0.00 0.00 | -1.37 -1.37", "O10 | -0.28 -0.31 -3.01 | -0.04 0.00 -0.05 | 0.00 0.01 | -1.36 -1.38", "O11 | 2.27 -1.02 -3.06 | 0.03 -0.02 -0.06 | 0.00 0.02 | -1.35 -1.37", "Zr2 | -1.24 -2.12 2.78 | 0.00 0.00 0.01 | 0.00 0.02 | 2.76 2.75", "Zr3 | -1.12 -2.06 -2.39 | 0.02 0.01 0.02 | 0.00 0.05 | 2.75 2.72", "Hf2 | -3.57 -2.08 0.29 | 0.01 0.01 0.00 | 0.00 0.00 | 2.77 2.77", "O12 | 0.40 2.06 -3.64 | -0.03 0.00 0.01 | 0.00 0.01 | -1.37 -1.38", "O13 | 3.02 -3.42 1.49 | -0.01 0.03 -0.03 | 0.00 0.00 | -1.38 -1.38", "O14 | 3.03 1.66 -3.64 | 0.03 0.01 0.01 | 0.00 0.01 | -1.37 -1.38", "Hf3 | 1.75 -2.04 -4.87 | 0.01 0.00 -0.01 | 0.00 0.01 | 2.79 2.79"]}, "curves_in_HSE06": {"columns": "x | Q in u½Å | the cell's energy in eV above its own minimum, of C_O–Ta_Hf(+3) | of C_O–Ta_Hf(+2). Brackets mark a point that the curve leaves out, as one charge's electrons are changing their state there or before it, and a dash one that wasn't obtained.", "points": ["-2.08 | -4.60 | 2.607 | –", "-1.54 | -3.41 | 1.406 | –", "-1.02 | -2.25 | 0.605 | (1.233)", "-0.50 | -1.10 | 0.143 | (0.755)", "0.00 | 0.00 | 0.000 | 0.383", "0.25 | 0.55 | 0.035 | 0.227", "0.50 | 1.11 | 0.141 | 0.105", "0.75 | 1.66 | 0.315 | 0.027", "1.00 | 2.21 | 0.557 | 0.000", "1.57 | 3.49 | 1.363 | 0.150", "2.14 | 4.75 | 2.493 | 0.607", "2.72 | 6.03 | 3.970 | 1.404", "3.33 | 7.38 | 5.846 | 2.602"]}, "host_crystal": {"primitive_cell_Å": ["0.0000 5.0511 0.0000", "-0.0077 0.0000 5.0781", "5.2654 0.0000 -0.0080"], "supercell_matrix": [[-2, 1, -1], [1, -2, -1], [-1, -2, 1]], "nearest_image_Å": 12.5, "means_over_directions_in_r²SCAN": {"optical_permittivity": 4.88, "static_permittivity": 23.6, "mean_longitudinal_optical_phonon_meV": 83}, "masses_of_one_band_and_valley_in_HSE06": {"electron": {"density_of_states": 1.8, "harmonic_mean": 1.8}, "hole": {"density_of_states": 2.5, "harmonic_mean": 1.7}}}, "notes_on_the_results": {"notes_with_values_in_HSE06_unless_they_name_another_method": ["In C_O–Ta_Hf(+3), C has left its site.", "At the other charge's structure C_O–Ta_Hf(+3) has a lower electronic state than the one whose values are given: by 0.10 eV in r²SCAN (net spin 0 μB).", "This C_O–Ta_Hf(+2) lies 1.52 eV above the lowest that was found at that charge, which lies on site 3 of O's 4 kinds (2 Hf and 2 Zr at a mean 2.19 Å in the crystal). The level between the two charges' lowest states, which needs a change of site, is at 3.05 eV from the valence band's edge.", "In C_O–Ta_Hf(+2), C has left its site.", "C_O–Ta_Hf(+2) is never the lowest charge (a negative U), by at least 0.19 eV: +3 and -1 are equal at 2.86 eV from the valence band's edge, though their lowest states and its own aren't all on one kind of site.", "In DD-r²SCAN, HISS and r²SCAN the carrier moves to other atoms on the way to the conduction band, and the curves follow it. Its first orbital might give a lower barrier.", "In r²SCAN an atom ended over 0.25 Å from its start, so the values are for another structure than HSE06's.", "In r²SCAN an atom moves by over 0.6 Å, so one straight vibration describes the change only roughly."]}, "run_times": ["HSE06 relaxation and search for lower electronic states in our DFT code, 4 runs (144 atoms): 35 to 38 s each on one H100.", "HSE06 in our DFT code: both charges' relaxations, the points of both curves, and the searches for lower electronic states (144 atoms): 215 s on one H100.", "HSE06 relaxation of the perfect supercell, and band edges in the primitive cell, in our DFT code (144 atoms): 24 s on one H200.", "HSE06 electron–phonon couplings with the band edges in our DFT code (144 atoms): 162 s on one H100.", "DD-r²SCAN in our DFT code: both charges' relaxations, the points of both curves, and the searches for lower electronic states (144 atoms): 283 s on one H100.", "DD-r²SCAN relaxation of the perfect supercell, and band edges in the primitive cell, in our DFT code (144 atoms): 24 s on one H200.", "HISS in our DFT code: both charges' relaxations, the points of both curves, and the searches for lower electronic states (144 atoms): 354 s on one H100.", "HISS relaxation of the perfect supercell, and band edges in the primitive cell, in our DFT code (144 atoms): 34 s on one H200.", "r²SCAN in our DFT code: both charges' relaxations, the points of both curves, and the searches for lower electronic states (144 atoms): 1,423 s on 32 vCPUs (Intel Xeon 6975P-C).", "r²SCAN relaxation of the perfect supercell, and band edges in the primitive cell, in our DFT code (144 atoms): 17 s on 32 vCPUs (AMD EPYC)."]}